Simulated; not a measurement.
{"formula": "MnV(PO4)2", "space_group": "P1", "property": "effective masses", "method": {"name": "r²SCAN+U without spin–orbit coupling or phonons, as the bare bands' conductivity masses, averaged over each edge's carriers at 300 K", "program": "The DFT code and BoltzTraP2 26.3.1"}, "notes": ["A carrier's mass is the harmonic mean over directions.", "The distance to the next band is the least at one k-point, among the states within 0.1 eV of the edge.", "The moments are held in their order, which a real crystal may have lost at 300 K. Another order, even of nearly the same energy, can halve or double a heavy mass.", "Values are capped at 50 mₑ. A heavier mass is only rough, and the interpolation's noise can make it far too light.", "These masses can depend strongly on the U, and with the same U two codes differed by a quarter in one of our tests. Real carriers in such a crystal may hop as small polarons, which are left out.", "The remaining notes are on the crystal's structure and ground state.", "In our tests on oxides, the gap in r²SCAN with a U missed measured ones by 0.5 eV on average, and was about as often too wide as too narrow.", "r²SCAN+U can choose the wrong magnetic order, or give one to a crystal that really has none.", "With a U, an order of the d orbitals can distort a crystal far more than it really does."], "caution": "Some of these results are doubtful; see the notes after them.", "structure": {"cell": {"a": 8.428, "b": 8.505, "c": 8.506, "alpha": 119.11, "beta": 119.5, "gamma": 90.43}, "sites": [["Mn", "1a", 0, 0, 0], ["Mn", "1a", 0.1381, 0.8585, 0.709], ["Mn", "1a", 0.6389, 0.3547, 0.7112], ["V", "1a", 0.2806, 0.7132, 0.4281], ["V", "1a", 0.493, 0.498, 0.0001], ["V", "1a", 0.7826, 0.2096, 0.4199], ["P", "1a", 0.0924, 0.3145, 0.9199], ["P", "1a", 0.1843, 0.3988, 0.5073], ["P", "1a", 0.3864, 0.8953, 0.209], ["P", "1a", 0.6006, 0.1046, 0.9203], ["P", "1a", 0.6793, 0.6002, 0.4946], ["P", "1a", 0.8859, 0.8143, 0.2068], ["O", "1a", 0.0185, 0.3508, 0.5254], ["O", "1a", 0.0515, 0.8054, 0.3903], ["O", "1a", 0.0855, 0.1218, 0.8971], ["O", "1a", 0.1239, 0.4747, 0.1281], ["O", "1a", 0.1614, 0.2448, 0.3032], ["O", "1a", 0.1896, 0.5917, 0.5348], ["O", "1a", 0.2214, 0.9062, 0.0259], ["O", "1a", 0.2526, 0.3512, 0.8913], ["O", "1a", 0.3326, 0.8682, 0.3409], ["O", "1a", 0.3798, 0.4274, 0.7011], ["O", "1a", 0.4069, 0.9432, 0.7503], ["O", "1a", 0.4499, 0.7336, 0.0938], ["O", "1a", 0.5211, 0.6605, 0.5206], ["O", "1a", 0.5518, 0.0889, 0.3758], ["O", "1a", 0.5783, 0.2707, 0.8893], ["O", "1a", 0.6255, 0.5278, 0.2626], ["O", "1a", 0.6459, 0.1709, 0.1458], ["O", "1a", 0.6981, 0.4347, 0.5264], ["O", "1a", 0.7236, 0.6194, 0.0391], ["O", "1a", 0.7608, 0.0488, 0.8953], ["O", "1a", 0.8204, 0.9732, 0.3227], ["O", "1a", 0.8717, 0.7573, 0.6534], ["O", "1a", 0.8951, 0.2849, 0.7273], ["O", "1a", 0.9398, 0.8454, 0.076]], "relaxed_in": "r²SCAN+U (U = 1.7 eV on Mn and 1 eV on V)", "starting_structure": "a calculated one from the Materials Project"}, "values": {"electron_mass_mₑ": "over 50", "electron_masses_by_direction_mₑ": {"at 15° from [110]": "over 50", "at 15° from [101]": "over 50", "at 4° from [011]": "over 50"}, "electron_density_of_states_mass_mₑ": 16, "effective_density_of_conduction_states_at_300_K_per_cm3": 1.5e+21, "distance_to_the_next_conduction_band_of_its_spin_eV": 0.03, "hole_mass_mₑ": "over 50", "hole_masses_by_direction_mₑ": {"at 5° from [011]": "over 50", "at 6° from [101]": "over 50", "along [110]": "over 50"}, "hole_density_of_states_mass_mₑ": 15, "effective_density_of_valence_states_at_300_K_per_cm3": 1.5e+21, "distance_to_the_next_valence_band_of_its_spin_eV": 0.2}, "ground_state": {"method": "r²SCAN+U", "program": "dft", "energy_above_hull_meV_per_atom": 17, "magnetic_order": "antiferromagnetic", "kind_of_order_is_decided_in_this_method": false}, "notes_on_the_results": {"notes": ["Electrons: 77 mₑ at 15° from [110], 110 at 15° from [101] and 650 at 4° from [011], with a harmonic mean of 120. Their density-of-states mass, with all bands and valleys, is 15.6 mₑ. At the edge's own wavevector, the next band of its spin lies 0.05 eV higher. Among the states within 0.1 eV of the edge, that vertical distance falls to about 0.03 eV.", "Holes: 52 mₑ at 5° from [011], 150 at 6° from [101] and 16000 along [110], with a harmonic mean of 120. Their density-of-states mass, with all bands and valleys, is 15.4 mₑ. At the edge's own wavevector, the next band of its spin lies 0.23 eV lower. Among the states within 0.1 eV of the edge, that vertical distance falls to about 0.20 eV.", "The gap of these bands, 0.52 eV, is well under HSE06's, 1.85, but HSE06 can overstate the gaps of such compounds, so either may be the nearer.", "The real crystal may be a metal, without these band edges.", "The magnetic cell is twice as large as the crystal's primitive cell. That folds the bands, so the next band can be the same one, brought from another wavevector.", "The remaining notes are on the crystal's structure and ground state.", "The crystal's relaxation began in space group R3 with 36 atoms in the primitive cell, and didn't keep that symmetry.", "The magnetic order is undecided, since the lowest states are too close to rank with confidence."], "on_the_method": {"known_error": "We have no test on magnets or on bands as narrow as its electrons' and holes', whose masses depend strongly on the functional and the U, and whose real carriers often hop as small polarons."}}, "run_times": {"this_property": ["r²SCAN+U single point with band energies, 6 runs (72 atoms, 72 k-points, spin-polarised): from 7.6 min (bands at 36 k-points) to 14 min (bands at 160 k-points) on 16 vCPUs (AMD EPYC), summing to 66 min.", "BoltzTraP2, band interpolation and Boltzmann transport (72 atoms, 14 bands, 43 irreducible k-points): 4 s on 4 vCPUs (Intel Xeon).", "Together these used 17 vCPU-hours."]}}